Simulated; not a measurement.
{"formula": "CrGeVO6", "space_group": "P4_2nm", "property": "relaxed structure and formation energy", "method": {"name": "r²SCAN+U (U = 1 eV on Cr and 1 eV on V)", "program": "dft", "known_error": "On oxides and halides with a U in our tests, it missed measured formation enthalpies by 0.03 eV per atom and volumes by 1% on average. Its competing phases and elements may have used one too. Put on one zero, their energies agreed within 0.13 meV per atom in nine of ten, but about one magnetic run in fifty ended in another state."}, "notes": ["A learned potential took the relaxation's first steps, and DFT finished it. No distortion of lower symmetry was looked for, except any that an order of spins or orbitals brings, so the crystal may be unstable against one.", "The hull is built from a list of measured and predicted phases of these elements, in the same method. Most of those were relaxed by a learned potential and then loosely by DFT, which in a few left the potential's cell as it was.", "The energies of the metals with a U, and of O₂, F₂ and Cl₂, each have a shift that is fitted to measured formation enthalpies.", "A label such as O1 counts that element's sites, in the structure's order.", "Our list of phases has no other structure of this formula, so none was compared.", "Its gap is called direct or indirect in the zone of the magnetic cell, which is twice as large as the crystal's primitive cell and folds its bands.", "In our tests on oxides, the gap in r²SCAN with a U missed measured ones by 0.5 eV on average, and was about as often too wide as too narrow.", "r²SCAN+U can choose the wrong magnetic order, or give one to a crystal that really has none."], "structure": {"cell": {"a": 4.488, "c": 8.626}, "sites": [["Cr", "2a", 0, 0, 0], ["Ge", "2a", 0, 0, 0.3323], ["V", "2a", 0, 0, 0.672], ["O", "4c", 0.1883, 0.1883, 0.4992], ["O", "4c", 0.1975, 0.1975, 0.1714], ["O", "4c", 0.1994, 0.1994, 0.8222]], "relaxed_in": "r²SCAN+U (U = 1 eV on Cr and 1 eV on V)", "before_relaxation": {"source": "a calculated one from the Alexandria database", "space_group": "P4_2nm", "cell": {"a": 4.561, "c": 8.785}, "sites": [["Cr", "2a", 0, 0, 0], ["Ge", "2a", 0, 0, 0.332], ["V", "2a", 0, 0, 0.6713], ["O", "4c", 0.1868, 0.1868, 0.4994], ["O", "4c", 0.1975, 0.1975, 0.1722], ["O", "4c", 0.1989, 0.1989, 0.822]]}}, "values": {"formation_energy_eV_per_atom": -2.159, "energy_above_hull_meV_per_atom": 58, "band_gap_eV": 0.96, "gap_is_direct": true, "least_direct_gap_eV": 0.96, "density_g_per_cm3": 5.19, "volume_Å3_per_atom": 9.65, "magnetic_order": "antiferromagnetic", "kind_of_order_is_decided_in_this_method": true, "net_moment_μB_per_formula_unit": 0.0, "dimensions_of_bonding": 3, "is_polar": true, "nearest_neighbours_Å": {"V–O": 1.81, "Ge–O": 1.87, "Cr–O": 1.94}, "neighbours": {"Cr": "6 O (2 at 1.94, 2 at 1.98 and 2 at 1.99 Å) [CrO₆ octahedron, angles 79 to 100°]", "Ge": "6 O (4 at 1.87 and 2 at 1.91 Å) [GeO₆ octahedron, angles 79 to 98°]", "V": "6 O (2 at 1.81, 2 at 1.91 and 2 at 1.92 Å) [VO₆ octahedron, angles 77 to 97°]", "O1": "1 Ge at 1.87 Å, 1 V at 1.91 Å and 1 Cr at 1.98 Å", "O2": "1 Ge at 1.87 Å, 1 V at 1.92 Å and 1 Cr at 1.94 Å", "O3": "1 V at 1.81 Å, 1 Ge at 1.91 Å and 1 Cr at 1.99 Å"}, "shortest_distances_of_other_pairs_Å": {"Cr–V": 2.83, "Cr–Ge": 2.87, "Ge–V": 2.93}, "lowest_mixture_of_other_formulas": [{"formula": "CrVO4", "space_group": "Cmcm", "share_of_atoms": 0.667, "formation_energy_eV_per_atom": -2.367, "structure_is_from": "the Materials Project"}, {"formula": "GeO2", "space_group": "P4_2/mnm", "share_of_atoms": 0.333, "formation_energy_eV_per_atom": -1.917, "structure_is_from": "the Materials Project"}], "energy_above_that_mixture_meV_per_atom": 58}, "notes_on_the_results": {"notes": ["Through its 6 O, Cr shares edges with 1 Ge and 1 V, and corners with 4 Ge and 4 V. Through its 6 O, Ge shares edges with 1 Cr and 1 V, and corners with 4 Cr and 4 V. Through its 6 O, V shares edges with 1 Cr and 1 Ge, and corners with 4 Cr and 4 Ge.", "The formation energy is relative to Cr's fitted energy, diamond Ge, V's fitted energy and O₂'s fitted energy.", "Occupations of the d shells' natural orbitals, out of 1 for each spin, with U = 1 eV on Cr and 1 eV on V: Cr, majority 0.97 × 2, 0.95, 0.32, 0.30 and minority 0.25, 0.24, 0.10 × 2, 0.06; V, majority 0.38, 0.36, 0.32, 0.29, 0.21 and minority 0.38, 0.36, 0.31, 0.25, 0.20."]}, "run_times": {"relaxation_and_ground_state": ["The learned potential PET-OMat, first guess at the structure, which DFT may not use (18 atoms): 9 s on 4 vCPUs (Intel Xeon).", "r²SCAN+U single point, 7 runs (18 atoms): from 12 s (100 k-points, spin-polarised, light settings) to 30 s (150 k-points, spin-polarised, light settings) on 4 vCPUs (AMD EPYC), summing to 2.1 min.", "r²SCAN+U single point, 9 runs (spin-polarised): from 14 s (36 atoms, 75 k-points, light settings) to 38 s (36 atoms, 147 k-points) on 16 vCPUs (AMD EPYC), summing to 3.1 min.", "r²SCAN+U relaxation (18 atoms, 100 k-points, spin-polarised, 7 steps): 20 s on 16 vCPUs (AMD EPYC).", "r²SCAN+U single point with band energies, 2 runs (36 atoms, 147 k-points, spin-polarised): 27 s (bands at 3 k-points) and 67 s (bands at 58 k-points) on 16 vCPUs (AMD EPYC).", "Together these used 89 vCPU-minutes."]}}